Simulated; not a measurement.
{"formula": "MgCoP4O12", "space_group": "C2/c", "property": "band gap and magnetic moments under pressure", "method": {"name": "r²SCAN+U (U = 2.3 eV on Co), from cells of slightly less and more volume with the shape and atoms relaxed, at 0 K", "program": "dft", "known_error": "In our tests of r²SCAN on nine mostly stiff crystals without moments, the gap's dE/d ln V was on average 1.0 eV from the measured one and its dE/dP 7 meV per GPa, though a soft crystal's error per GPa can be many times that, and those tests say nothing of a magnet's slopes."}, "notes": ["The remaining notes are on the crystal's structure and ground state.", "In our tests on oxides, the gap in r²SCAN with a U missed measured ones by 0.5 eV on average, and was about as often too wide as too narrow.", "r²SCAN+U can choose the wrong magnetic order, or give one to a crystal that really has none."], "structure": {"cell": {"a": 11.768, "b": 8.267, "c": 10.023, "beta": 119.01}, "sites": [["Mg", "4e", 0, 0.552, 0.25], ["Co", "4c", 0.25, 0.25, 0], ["P", "8f", 0.0093, 0.2389, 0.4778], ["P", "8f", 0.1972, 0.0097, 0.6958], ["O", "8f", 0.0292, 0.3803, 0.4033], ["O", "8f", 0.0465, 0.2608, 0.9158], ["O", "8f", 0.0766, 0.108, 0.1495], ["O", "8f", 0.1447, 0.146, 0.5664], ["O", "8f", 0.1995, 0.421, 0.8225], ["O", "8f", 0.2326, 0.0777, 0.8466]], "relaxed_in": "r²SCAN+U (U = 2.3 eV on Co)", "starting_structure": "a calculated one from the Materials Project"}, "values": {"gap_slope_with_pressure_meV_per_GPa": -20.9, "gap_slope_with_log_volume_eV": 1.4, "least_direct_gap_slope_with_log_volume_eV": 1.4, "log_moment_slope_with_log_volume": 0.0, "hydrostatic_bulk_modulus_GPa": 67.0}, "ground_state": {"method": "r²SCAN+U", "program": "dft", "energy_above_hull_meV_per_atom": 0, "band_gap_eV": 3.83, "magnetic_order": "antiferromagnetic"}, "notes_on_the_results": {"notes": ["With 2% less and more volume (steps of 0.02 in ln V), and the shape and atoms relaxed, in the same magnetic order, the pressure changes by +1.39 and −1.29 GPa, which is a bulk modulus of 67.0 GPa. Each 1% of volume changes a by 0.51%, b by 0.21% and c by 0.35%, and the angles too.", "The r²SCAN+U gap changes by −28 meV when squeezed and by +28 meV when stretched, so dE/d ln V is 1.40 eV and dE/dP is −20.9 meV per GPa.", "The gap stays direct, so the least direct gap has nearly the same slope.", "The integral of the spin density's size, which is 0.17 μB per atom, changes by 0.00% when squeezed and by −0.01% when stretched, so d ln m/d ln V is 0.00."]}, "run_times": {"this_property": ["r²SCAN+U relaxation in a fixed cell, 7 runs (36 atoms, 100 k-points, spin-polarised): from 79 s (2 steps) to 4.2 min (4 steps) on 16 vCPUs, summing to 22 min.", "r²SCAN+U single point with band energies, 3 runs (36 atoms, 100 k-points, bands at 55 k-points, spin-polarised): 68 s to 2.2 min each on 16 vCPUs (Intel Xeon), summing to 5.2 min.", "Together these used 7.3 vCPU-hours."]}}